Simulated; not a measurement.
{"formula": "LiBiSnCl6", "space_group": "P-31c", "property": "effective masses", "method": {"name": "r²SCAN+rVV10 without spin–orbit coupling or phonons, as the bare bands' conductivity masses, averaged over each edge's carriers at 300 K", "program": "The DFT code and BoltzTraP2 26.3.1", "known_error": "Without spin–orbit coupling, masses in compounds of Tl, Pb, Bi, Po or At can be far off, and in our tests on two lead chalcogenides were about four times the measured ones or more."}, "notes": ["A carrier's mass is the harmonic mean over directions.", "The distance to the next band is the least at one k-point, among the states within 0.1 eV of the edge.", "Spin–orbit coupling on its heavy atoms can change the masses markedly.", "The remaining notes are on the crystal's structure and ground state.", "Without spin–orbit coupling, the gap in r²SCAN+rVV10 of a compound of Pb, Bi or Po can be far wider than the real one, as it is in PbTe and Bi₂Te₃.", "With spin–orbit coupling a gap in r²SCAN+rVV10 is usually too narrow, so it needn't be nearer the real one than the gap without."], "structure": {"cell": {"a": 6.694, "c": 12.317}, "sites": [["Li", "2c", "1/3", "2/3", 0.25], ["Bi", "2d", "2/3", "1/3", 0.25], ["Sn", "2b", 0, 0, 0], ["Cl", "12i", 0.0176, 0.3603, 0.1284]], "relaxed_in": "r²SCAN+rVV10", "starting_structure": "a calculated one from the Alexandria database"}, "values": {"electron_mass_mₑ": 0.98, "electron_masses_by_direction_mₑ": {"in the ab plane": 1.2, "along c": 0.72}, "electron_density_of_states_mass_mₑ": 3.7, "effective_density_of_conduction_states_at_300_K_per_cm3": 1.8e+20, "conduction_bottom_at": "Γ", "distance_to_the_next_conduction_band_eV": 0.0, "hole_mass_mₑ": 0.82, "hole_masses_by_direction_mₑ": {"in the ab plane": 0.78, "along c": 0.93}, "hole_density_of_states_mass_mₑ": 0.78, "effective_density_of_valence_states_at_300_K_per_cm3": 1.7e+19, "valence_top_at": "Γ", "distance_to_the_next_valence_band_eV": 0.29}, "ground_state": {"method": "r²SCAN+rVV10", "program": "dft", "energy_above_hull_meV_per_atom": 27, "magnetic_order": "none"}, "notes_on_the_results": {"notes": ["Three bands meet at the conduction bottom, to within 5 meV."]}, "run_times": {"this_property": ["r²SCAN+rVV10 single point with band energies, 6 runs (18 atoms, 32 k-points): from 6 s (bands at 24 k-points) to 41 s (bands at 320 k-points) on 16 vCPUs (Intel Xeon), summing to 2.2 min.", "BoltzTraP2, band interpolation and Boltzmann transport (18 atoms, 8 bands, 480 irreducible k-points): 19 s on 4 vCPUs (Intel Xeon).", "Together these used 37 vCPU-minutes."]}}